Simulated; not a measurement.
{"material": "amorphous Si₇₃La₂₇ oxide", "family": "silicate glasses and oxynitrides", "design": {"base": "Si", "second": "La", "second_percent": 27, "third": null, "third_percent": 0, "fourth": null, "fourth_percent": 0, "nitrogen": 0}, "nominal_atomic_percent": {"La": 9.42, "O": 65.1, "Si": 25.48}, "method": "One cell of this glass, which learned potentials quenched from the melt and DFT then relaxed. One cell's values scatter about the glass's. Springs kept the hot anions from pairing. So fast a quench leaves more disorder than a real glass has, and the composition may really crystallise or unmix. VASP then calculated the cells in r²SCAN+rVV10 at one k-point, without spin. A cell counts as relaxed if no force is over 0.15 eV/Å. A learned potential proposes how the ions follow a strain or a field, and directions in which it slides are pinned. That can leave one cell's modulus a fifth too high. The moduli are Voigt's averages, an upper bound. Neighbours are counted within 1.32 times the cation's usual distance to its three nearest anions, and their means are over the cations. The mean bond length averages each kind of bond's median. The formation energy is from the elements' crystals and molecules, whose runs had their own cutoff and k-meshes, with no correction. The electrons' responses are plain r²SCAN's. The spectrum is of independent electrons on a finer mesh, with the empty bands raised by HSE06's shift. Tauc's line is fitted where α is 30,000 to 200,000 per cm, and no gap is given where it ends well below the cells' lowest transitions. The index is at 633 nm, from ε∞ in a finite field, with that spectrum's dispersion.", "check_against_measurements": {"summary": "Against measurements on dense films and bulk glasses of oxides and oxynitrides, this method's mean error, and its root-mean-square error in a change, were: density 1% low and 5% (45 cases); Young's modulus 18% low and 21% (29 cases); index 1% high and 3% (34 cases); dielectric constant κ 3% low and 37% (76 cases); Tauc gap 13% low and 23% (31 cases, and 1 with no value). Over amorphous materials of all sorts, they were 1% high and 2% for 50 bond lengths, and 1% high and 13% for 53 coordination numbers. No formation energy or thermal conductivity was compared.", "properties": {"density": {"bar": "met", "least_change_taken_as_resolved": "12%"}, "Young's modulus": {"bar": "missed, with an error in a change of 21% (23% among films), against a bar of 11% and 64% for predicting no change", "least_change_taken_as_resolved": "26%"}, "refractive index": {"bar": "missed, with an error in a change of 4.1% among films, against a bar of 3.5% and 19% for predicting no change", "least_change_taken_as_resolved": "7%"}, "dielectric constant κ": {"bar": "missed, with an error in a change of 37% (45% among films), against a bar of 15% and 90% for predicting no change", "least_change_taken_as_resolved": "57%"}, "Tauc gap": {"bar": "missed, with an error in a change of 23%, against a bar of 9% and 39% for predicting no change", "least_change_taken_as_resolved": "26%"}, "mean bond length": {"bar": "missed, with an error in a change of 2.7% among films, against a bar of 2% and 22% for predicting no change", "least_change_taken_as_resolved": "4%"}, "mean coordination number": {"bar": "missed, with an error in a change of 13% (15% among films), against a bar of 10% and 69% for predicting no change", "least_change_taken_as_resolved": "17%"}}}, "atoms_in_the_cell": {"La": 10, "O": 67, "Si": 26}, "density_g_per_cm3": 3.639, "youngs_modulus_gpa": 71.725, "mean_coordination": 4.833, "mean_bond_length_angstrom": 1.988, "formation_energy_ev_per_atom": -3.212, "static_dielectric_constant": 9.454, "refractive_index": 1.668, "tauc_gap_ev": 6.715, "bulk_modulus_gpa": 54.83, "shear_modulus_gpa": 27.974, "electronic_dielectric_constant": 2.744, "hse06_gap_between_levels_at_gamma_ev": 5.892, "failures": [], "structure_from_the_learned_potential": {"cubic_cell_side_angstrom": 11.37, "positions_angstrom": {"La": [[7.51, 5.421, 3.964], [8.122, 3.15, 0.018], [0.501, 8.26, 4.041], [5.319, 8.217, 8.823], [9.517, 7.776, 0.713], [1.64, 3.033, 11.147], [2.694, 7.142, 0.312], [0.37, 0.745, 5.126], [4.033, 10.783, 6.514], [6.039, 9.175, 3.589]], "O": [[1.34, 8.658, 1.812], [4.645, 2.714, 2.673], [4.452, 8.821, 10.881], [9.674, 9.168, 7.753], [7.378, 6.82, 2.17], [10.242, 0.301, 2.699], [9.525, 9.043, 2.695], [0.074, 3.968, 3.11], [8.281, 5.533, 0.131], [0.743, 7.232, 8.269], [3.986, 5.257, 2.392], [4.58, 8.518, 6.346], [3.838, 6.401, 4.822], [6.224, 10.676, 5.671], [4.613, 1.967, 5.336], [11.041, 0.142, 7.686], [11.344, 1.878, 0.805], [4.288, 10.701, 3.656], [0.242, 4.942, 9.532], [6.779, 0.371, 10.589], [10.276, 4.273, 7.367], [1.671, 0.512, 9.614], [2.032, 9.666, 10.915], [2.618, 1.373, 3.764], [6.213, 3.252, 7.197], [5.973, 4.041, 4.716], [4.974, 6.126, 7.233], [8.717, 11.365, 6.556], [4.068, 0.056, 10.479], [1.29, 4.992, 1.005], [1.734, 6.024, 3.369], [2.982, 3.884, 4.376], [2.448, 5.615, 7.192], [6.173, 4.532, 1.316], [10.242, 2.299, 4.712], [3.555, 6.452, 9.466], [0.549, 2.55, 8.634], [2.29, 11.163, 1.708], [11.253, 10.563, 0.624], [4.376, 7.97, 1.953], [1.951, 0.956, 6.95], [7.448, 7.786, 8.286], [5.995, 7.001, 0.023], [1.778, 8.083, 5.969], [4.112, 3.999, 8.576], [9.635, 4.817, 4.89], [8.499, 9.466, 10.9], [1.744, 10.385, 4.176], [5.088, 1.603, 8.786], [6.504, 3.555, 9.862], [9.262, 6.697, 6.697], [3.772, 3.582, 0.339], [9.759, 6.945, 9.265], [9.648, 3.194, 9.771], [6.46, 9.414, 1.378], [7.238, 1.747, 5.305], [8.922, 11.368, 9.163], [8.072, 10.908, 4.008], [0.348, 7.226, 10.925], [0.274, 6.062, 5.905], [10.499, 10.154, 4.795], [8.798, 3.653, 2.738], [6.311, 7.135, 5.012], [5.686, 10.518, 8.488], [10.785, 6.487, 2.432], [9.04, 0.627, 0.34], [3.066, 9.886, 8.476]], "Si": [[5.379, 8.425, 0.761], [6.043, 2.777, 5.672], [3.769, 2.507, 4.034], [1.408, 6.826, 6.849], [5.532, 3.159, 8.676], [8.264, 10.997, 10.609], [10.501, 0.561, 1.1], [3.175, 5.391, 3.794], [1.372, 10.022, 0.982], [3.738, 5.519, 8.173], [10.203, 5.447, 6.273], [0.535, 5.346, 2.389], [4.936, 7.034, 5.845], [9.548, 10.783, 7.812], [5.455, 0.253, 9.618], [9.547, 10.407, 3.511], [2.825, 11.147, 3.256], [8.979, 7.693, 8.011], [10.012, 3.551, 3.774], [4.631, 3.97, 1.612], [0.982, 1.003, 8.221], [11.335, 6.592, 9.523], [6.929, 5.978, 0.86], [7.54, 0.164, 5.459], [2.79, 10.636, 9.84], [10.759, 3.722, 8.801]]}}, "structure_relaxed_by_dft": {"cubic_cell_side_angstrom": 11.335, "positions_angstrom": {"La": [[7.469, 5.415, 3.874], [8.1, 3.15, 0.059], [0.492, 8.224, 4.034], [5.287, 8.175, 8.801], [9.539, 7.756, 0.699], [1.648, 3.031, 11.056], [2.69, 7.06, 0.346], [0.382, 0.755, 5.108], [4.049, 10.771, 6.492], [6.072, 9.184, 3.569]], "O": [[1.301, 8.602, 1.797], [4.654, 2.722, 2.667], [4.372, 8.798, 10.841], [9.628, 9.137, 7.725], [7.335, 6.878, 2.132], [10.256, 0.313, 2.701], [9.461, 9.03, 2.684], [0.053, 3.928, 3.14], [8.259, 5.552, 0.125], [0.741, 7.196, 8.213], [3.937, 5.247, 2.354], [4.581, 8.499, 6.313], [3.841, 6.384, 4.791], [6.242, 10.678, 5.669], [4.612, 1.981, 5.334], [11.045, 0.107, 7.678], [0.02, 1.888, 0.811], [4.297, 10.669, 3.661], [0.247, 4.912, 9.48], [6.779, 0.416, 10.591], [10.172, 4.237, 7.35], [1.703, 0.53, 9.596], [2.002, 9.621, 10.857], [2.623, 1.369, 3.735], [6.217, 3.252, 7.202], [5.935, 4.085, 4.728], [4.941, 6.104, 7.208], [8.724, 0.042, 6.547], [4.082, 0.05, 10.489], [1.258, 4.939, 1.012], [1.706, 6.003, 3.358], [2.967, 3.877, 4.364], [2.421, 5.535, 7.156], [6.155, 4.567, 1.329], [10.159, 2.25, 4.721], [3.508, 6.392, 9.447], [0.538, 2.532, 8.581], [2.305, 11.089, 1.695], [11.216, 10.535, 0.607], [4.349, 7.944, 1.961], [1.977, 0.962, 6.92], [7.402, 7.731, 8.267], [5.939, 7.014, 11.33], [1.778, 7.998, 5.916], [4.084, 3.954, 8.547], [9.54, 4.766, 4.869], [8.468, 9.451, 10.901], [1.748, 10.349, 4.174], [5.078, 1.578, 8.752], [6.458, 3.545, 9.879], [9.223, 6.682, 6.655], [3.784, 3.57, 0.308], [9.731, 6.912, 9.231], [9.626, 3.16, 9.778], [6.369, 9.476, 1.347], [7.237, 1.794, 5.282], [8.917, 0.005, 9.154], [8.068, 10.928, 3.99], [0.371, 7.18, 10.884], [0.253, 5.971, 5.872], [10.478, 10.122, 4.787], [8.753, 3.594, 2.696], [6.315, 7.116, 4.977], [5.723, 10.461, 8.512], [10.709, 6.434, 2.437], [9.028, 0.656, 0.366], [3.092, 9.881, 8.443]], "Si": [[5.317, 8.441, 0.756], [6.035, 2.809, 5.67], [3.767, 2.506, 4.026], [1.391, 6.748, 6.799], [5.516, 3.14, 8.67], [8.254, 10.986, 10.6], [10.499, 0.58, 1.102], [3.153, 5.381, 3.777], [1.362, 9.966, 0.965], [3.708, 5.472, 8.142], [10.127, 5.403, 6.242], [0.506, 5.298, 2.399], [4.938, 7.014, 5.815], [9.536, 10.754, 7.796], [5.462, 0.252, 9.616], [9.533, 10.391, 3.503], [2.83, 11.1, 3.247], [8.937, 7.659, 7.982], [9.943, 3.498, 3.772], [4.62, 3.967, 1.595], [1.007, 0.992, 8.195], [11.31, 6.562, 9.475], [6.897, 6.011, 0.828], [7.551, 0.215, 5.447], [2.809, 10.596, 9.83], [10.704, 3.693, 8.77]]}}, "run_times": ["melt and quench on the learned potential PET-MAD-S 1.6 (with VASP's single points, to correct its pressure), 6 runs (98 to 103 atoms): 3,551 to 8,904 s each on 4 vCPUs (AMD EPYC, Intel Xeon).", "r²SCAN+rVV10 relaxation in VASP, 6 runs (98 to 103 atoms): 440 to 2,833 s each on 16 vCPUs (AMD EPYC, Intel Xeon).", "r²SCAN response to a field in VASP, 4 runs (98 to 103 atoms): 1,126 to 2,408 s each on 16 vCPUs (AMD EPYC, Intel Xeon).", "r²SCAN+rVV10 force constants in VASP, 4 runs (98 to 103 atoms): 699 to 1,013 s each on 16 vCPUs (AMD EPYC, Intel Xeon).", "r²SCAN+rVV10 elastic constants in VASP, 6 runs (98 to 103 atoms): 720 to 1,798 s each on 16 vCPUs (AMD EPYC, Intel Xeon).", "HSE06 levels in VASP, 4 runs (98 to 103 atoms): 127 to 337 s each on 16 vCPUs (AMD EPYC, Intel Xeon).", "r²SCAN optical spectrum in VASP, 4 runs (98 to 103 atoms): 666 to 1,087 s each on 16 vCPUs (AMD EPYC, Intel Xeon).", "r²SCAN response to a field in VASP (again, by damped steps, as the Born charges had missed their sum rule), 2 runs (98 to 103 atoms): 1,337 to 2,322 s each on 16 vCPUs (AMD EPYC, Intel Xeon)."]}